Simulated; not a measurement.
{"formula": "SrLaAgSe2S", "space_group": "Cmcm", "property": "point defect", "of": {"defect": "Ag vacancy"}, "method": {"name": "HSE06 supercell at one k-point, with the atoms held where r²SCAN+rVV10 left them after a search in PBEsol, and corrected for its size", "program": "VASP 6.6.1, with our DFT code for the band gap and the permittivities, and pydefect 0.10.1 for the correction", "known_error": "This sort of defect wasn't checked systematically, but donors' levels deeper than 0.1 eV were 0.3 eV from measured ones on average, and anion vacancies' 0.5 eV; it binds localised holes less deeply than our study in r²SCAN, by up to 2 eV in the widest gaps."}, "notes": ["Charges from +1 to −1 were calculated, in a supercell of 60 atoms whose images lie 10.8 Å apart. There, at one mean-value k-point, away from Γ, VASP relaxed seven defect structures with PBEsol, and then, with r²SCAN+rVV10, the best at each charge that the defect held. A relaxation stops, often at its first step in the second functional, once it is predicted to gain under 4 meV more in the first or 8 meV in the second, and that gain is counted. One that runs out of steps may have up to 50 meV left. The size correction (after Kumagai and Oba) uses a static permittivity of 12.6 to 18.0 by axis.", "The remaining notes are on the crystal's structure and ground state.", "r²SCAN+rVV10 puts Cu's and Ag's filled d levels too high, so such a compound's gap is typically 0.6 to 1.1 eV too narrow, and can close."], "caution": "Some of these results are doubtful; see the notes after them.", "structure": {"cell": {"a": 4.251, "b": 13.63, "c": 10.77}, "sites": [["Ag", "4c", 0, 0.4772, 0.25], ["Sr", "4c", 0, 0.7426, 0.25], ["La", "4a", 0, 0, 0], ["Se", "8f", 0, 0.352, 0.065], ["S", "4c", 0, 0.0852, 0.25]], "relaxed_in": "r²SCAN+rVV10", "starting_structure": "a calculated one from the Open Quantum Materials Database"}, "values": {"host_band_gap_eV": 2.31, "stable_charges": [1, -1], "transition_levels": [{"charges": "+1/-1", "above_valence_band_eV": 0.58, "below_conduction_band_eV": 1.73}]}, "ground_state": {"method": "r²SCAN+rVV10", "program": "our DFT code", "energy_above_hull_meV_per_atom": 26, "magnetic_order": "none"}, "notes_on_the_results": {"notes": ["VASP then ran HSE06 on four of the defect's structures and on the perfect cell, with the atoms held. Those are the states that were stable in r²SCAN or might become so, and the hybrid hasn't tested any other charge. The valence-band top is the perfect cell's highest level, moved by r²SCAN's step from its k-point to the true top, and the gap of 2.3 eV is HSE06's by our DFT code.", "As the Fermi level rises through the gap, the defect's charge goes from +1 to −1. (+1/−1) lies 0.58 eV above the valence-band top and 1.73 eV below the conduction-band bottom. It takes more than one electron at once (negative U), and there the charge 0 lies 0.19 eV higher.", "Counting from the valence-band top, the study from r²SCAN+rVV10's energies, in the same gap, has (+1/0) at 0.40 eV; (0/−1) at 0.51 eV. That study's energy at a charge of 0 isn't plain r²SCAN's, whose self-interaction tends to spread a carrier. The trapped hole's energy is taken from its orbital, as calculated in the same structure without that carrier.", "At a charge of −1, its 2 nearest S (at first 2.59 Å away) move about 0.05 Å outwards, and its 2 nearest Se (at first 2.62 Å away) move about 0.05 Å inwards. At a charge of +1, its 2 nearest S (at first 2.59 Å away) move about 0.1 Å outwards, and its 2 nearest Se (at first 2.62 Å away) move about 0.75 Å inwards, and two Se have formed a bond of 2.40 Å.", "With self-interaction taken out, the study in r²SCAN traps a hole 0.51 eV from the valence-band top, at a charge of 0. Methods can differ by half an eV or more on such a carrier, even on one structure.", "Much of the conduction-band bottom lies on La, whose 4f levels r²SCAN+rVV10 misplaces, so the defect's levels are less sure than usual."]}, "run_times": {"this_property": ["Our DFT code, r²SCAN single point, 2 runs (12 atoms): 12 s (48 k-points) and 20 s (144 k-points) on 4 vCPUs (AMD EPYC).", "Our DFT code, r²SCAN single point with band energies, 2 runs (12 atoms, 48 k-points): 16 s (bands at 16 k-points) and 19 s (bands at 52 k-points) on 4 vCPUs (AMD EPYC).", "Our DFT code, HSE06 single point with band energies (12 atoms, 48 k-points, bands at 2 k-points): 2.5 min on 16 vCPUs (AMD EPYC).", "Our DFT code, r²SCAN single point with band energies (12 atoms, 96 k-points, bands at 4 k-points): 20 s on 4 vCPUs (AMD EPYC).", "Our DFT code, r²SCAN DFPT Γ-point phonons, permittivity and Born charges with their ground state (12 atoms, 81 k-points, further k-points of its own for the field's response): 72 s on 16 vCPUs (AMD EPYC).", "pydefect, finite-size charge corrections, 13 runs: 2 to 3 s each on 4 vCPUs (AMD EPYC), summing to 31 s.", "Its runs, timed or not, include those on the perfect crystal, and the semilocal search for the defect's structures."]}}